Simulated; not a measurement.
{"formula": "Ti3TaRu2", "space_group": "P4/mmm", "property": "electric field gradients and quadrupole couplings", "method": {"name": "r²SCAN", "program": "dft", "known_error": "In our tests on 74 crystals, 83 quadrupole couplings of various elements lay typically 10% from the measured ones, and within 25% four times in five, though small ones can be far off."}, "notes": ["The gradients are for atoms at rest. Vzz is the tensor's principal value of largest size. A coupling is the size of eQVzz/h, for the isotope's tabulated quadrupole moment Q (Stone, IAEA, INDC(NDS)-0833, 2021). A site's number counts its element's sites in the structure's order.", "Spin–orbit coupling is left out, which can move the gradients at and beside Ta. In our tests it moved some heavy elements' by next to nothing, and Bi's in Bi₂Se₃ by over half."], "caution": "Some of these results are doubtful; see the notes after them.", "structure": {"cell": {"a": 3.071, "c": 9.799}, "sites": [["Ti", "1a", 0, 0, 0], ["Ti", "2g", 0, 0, 0.3111], ["Ta", "1d", 0.5, 0.5, 0.5], ["Ru", "2h", 0.5, 0.5, 0.1567]], "relaxed_in": "r²SCAN", "starting_structure": "a calculated one from the Alexandria database"}, "values": {"sites": {"Ti1": {"Vzz_1e21_V_per_m2": -0.13, "asymmetry": 0.0, "Vzz_axis": "along c", "isotope": "49Ti", "quadrupole_coupling_size_MHz": 0.754, "highest_NQR_line_MHz": 0.161}, "Ti2": {"Vzz_1e21_V_per_m2": 0.33, "asymmetry": 0.0, "Vzz_axis": "along c", "isotope": "49Ti", "quadrupole_coupling_size_MHz": 1.97, "highest_NQR_line_MHz": 0.421}, "Ta": {"Vzz_1e21_V_per_m2": 10.6, "asymmetry": 0.0, "isotope": "181Ta", "quadrupole_coupling_size_MHz": 810, "highest_NQR_line_MHz": 173}, "Ru": {"Vzz_1e21_V_per_m2": -0.63, "asymmetry": 0.0, "isotope": "101Ru", "quadrupole_coupling_size_MHz": 6.96, "highest_NQR_line_MHz": 2.09}}}, "ground_state": {"method": "r²SCAN", "program": "dft", "energy_above_hull_meV_per_atom": 28, "magnetic_order": "none"}, "notes_on_the_results": {"notes": ["At Ti1, a coarser mesh of k-points changes the gradient by 26%.", "At Ta and Ru, a coarser mesh of k-points may change the gradient by up to a quarter, or by 0.04 × 10²¹ V/m² where it is small."]}, "run_times": {"this_property": ["r²SCAN single point with electric field gradients (6 atoms, 4,332 k-points): 12 s on 16 vCPUs (AMD EPYC).", "r²SCAN single point with electric field gradients (6 atoms, 2,048 k-points): 17 s on 4 vCPUs (AMD EPYC).", "Together these used 4.3 vCPU-minutes."]}}